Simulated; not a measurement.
{"subject": "Diffusion of Ni in place of Ti, with one Ti vacancy, along the (011) twin boundary of TiSi2 (C54)", "series": ["Vacancies, alone or with a guest, diffusing along the (011) twin boundary of TiSi2 (C54), in which the moving element changes", "Diffusion of Ni in place of Ti, with one Ti vacancy, along grain boundaries of TiSi2 (C54), in which the boundary changes"], "method": "Plane-wave PAW r²SCAN, at a cutoff of 480 eV, with no spin–orbit coupling, zero-point energy, tunnelling or entropy. The periodic cell has 192 sites and one defect, 11.2 Å from its images. Its size is fixed, as are the atoms at its second boundary, 12.0 Å away. The perfect crystal's cell has 96 sites, and meshes that are about as dense. The perfect crystal's lowest form was also relaxed in r²SCAN in a cell of 384 sites. That changes its lowest energy by -0.10 eV in r²SCAN, and the segregation energies count from there. PBEsol and RPBE take r²SCAN's change. The perfect crystal's barriers are still the smaller cell's. A learned potential proposed the defect's forms and the hops between them, some of several atoms at once, within about 4.5 Å of the boundary. An optimiser of ours then relaxed on r²SCAN's forces the forms that might be lowest, and the forms and saddles of the lowest routes, aiming at 0.03 eV/Å, on 4 k-points and with a Gaussian smearing of 0.25 eV. It passed by those of the host's hops that the potential, corrected by the case's DFT results, put about 0.3 eV or more under their route's top. For some lesser hop it found only a path that stays under the route's top, and no saddle. Hops in which atoms pass from site to site in a ring round the cell, or that take an antisite about half its width from the rest of the defect, were left out. Each relaxed hop was traced from end to end, in steps that move no atom by more than about 1 Å, so a short one may have no points but its ends and its top. No frequencies were calculated. Each energy is a single point on 22 k-points, with a search for lower electronic states, extrapolated from a smearing of 0.15 eV. There the program solves a few k-points and interpolates to the rest, and the search's trials take a coarser mesh. The other methods are such single points on r²SCAN's deciding structures, on 22 k-points, scaled to their own volume of TiSi2: PBEsol (360 eV, lengths × 0.996) and RPBE (360 eV, lengths × 1.0114). Lengths, charges and moments are r²SCAN's. A route is a chain of hops that carries Ni on without end, at least partly along the named direction, and its migration barrier is its highest point over that defect's lowest form. A guest and its vacancy or extra atom travel together, within about half the cell's width, so routes on which they part are left out. The perfect crystal's search was also given the hops of a route that a separate search of ours had found. Of the host's atoms only Ti was sent from site to site, so forms and routes with antisites weren't sought, though any that turned up count. They could raise or lower the barrier. Each migration barrier counts from the lowest state in its own cell, so where the boundary binds the mover it can have a higher one than the crystal and still carry more.", "known_errors": "In random cases without a gap, a second search, twice as hard and on another potential, changed the easiest direction's value by 0.03 eV on average (2% of the mean value), and by over 0.1 eV in 4 of 32, and the other direction's by 0.02 eV on average (1% of the mean value), and by over 0.1 eV in 3 of 32. In tests, mostly of metals' grain boundaries, a new search in a cell of about twice the area changed the easiest direction's value by 0.15 eV on average (8% of the mean value), and by over 0.1 eV in 7 of 12, and the other direction's by 0.13 eV on average (6% of the mean value), and by over 0.1 eV in 3 of 11. One ordered boundary or interface at 0 K isn't a real one, which is more disordered and has many routes. ", "lab_check": "Too few measurements could be compared to pass or fail our migration barriers in conducting compounds. The mean error of r²SCAN was 1.56 eV for 3 loosely measured activation energies of guests in films of TiN (205% of their size, with all of ours too high). Such measurements disagree widely, and a film may have open gaps between its grains.", "clean_boundary": {"method": "r²SCAN", "crystal": "C54", "disorientation_deg": 88.03, "energy_J_m2": 0.273, "excess_volume_A": 0.12, "work_of_separation_J_m2": 3.71, "roomiest_hole_radius_A": 2.19, "roomiest_hole_radius_in_the_bulk_A": 1.74, "repeat_in_coincidence_cells": 1, "found_by": "A search of 1,394 trials on interatomic potentials, ranked by the learned PET-MAD, varied the grains' slide, the boundary's number of atoms and its repeat, at the crystal's composition. r²SCAN relaxed the lowest candidates, and this is the lowest of those that ended soundly, or the simplest that ties with it."}, "doubts": ["Some of these results are doubtful; see the notes after them."], "in_the_perfect_crystal": [{"defect": "Ni in place of Ti, with one Ti vacancy", "searched": {"PET-MAD": {"starts": 30, "forms": 23, "paths": 107}, "r²SCAN": {"forms": 6, "paths": 7, "further_tops_looked_at": 5}}, "forms": [{"form": "A", "Ni": {"neighbours_A": {"Si": [2.43, 2.5, 2.52, 2.52, 2.67, 2.74, 2.79, 2.81, 2.83, 2.93]}, "next_atom_beyond_those_A": 3.16, "Voronoi_volume_A3": 14.1, "from_the_nearest_Ti_site_A": 0.06, "Bader_charge_e": -0.19, "moment_muB": 0.0}, "emptiest_Ti_site_before_it_was_emptied": {"neighbours_A": {"Si": [2.55, 2.55, 2.55, 2.55, 2.74, 2.74, 2.74, 2.74, 2.78, 2.78], "Ti": [3.19, 3.19, 3.19, 3.19]}, "next_atom_beyond_those_A": 4.18, "Voronoi_volume_A3": 14.0}, "nearest_atom_to_that_site_now_A": 2.38, "Ni_to_that_A": 3.16, "over_the_lowest_form_eV": {"r²SCAN": 0.0}}, {"form": "B", "Ni": {"neighbours_A": {"Si": [2.49, 2.5, 2.5, 2.56, 2.72, 2.75, 2.78, 2.82, 2.87, 2.93]}, "next_atom_beyond_those_A": 3.17, "Voronoi_volume_A3": 14.2, "from_the_nearest_Ti_site_A": 0.06, "Bader_charge_e": -0.16, "moment_muB": 0.0}, "emptiest_Ti_site_before_it_was_emptied": {"neighbours_A": {"Si": [2.55, 2.55, 2.55, 2.55, 2.74, 2.74, 2.74, 2.74, 2.78, 2.78], "Ti": [3.19, 3.19, 3.19, 3.19]}, "next_atom_beyond_those_A": 4.18, "Voronoi_volume_A3": 14.0}, "nearest_atom_to_that_site_now_A": 2.41, "Ni_to_that_A": 4.86, "over_the_lowest_form_eV": {"r²SCAN": 0.27}}, {"form": "C", "Ni": {"neighbours_A": {"Si": [2.42, 2.43, 2.48, 2.56, 2.57, 2.7, 2.71, 2.87, 3.01]}, "next_atom_beyond_those_A": 3.06, "Voronoi_volume_A3": 14.0, "from_the_nearest_Ti_site_A": 0.22, "Bader_charge_e": -0.21, "moment_muB": 0.0}, "emptiest_Ti_site_before_it_was_emptied": {"neighbours_A": {"Si": [2.55, 2.55, 2.55, 2.55, 2.74, 2.74, 2.74, 2.74, 2.78, 2.78], "Ti": [3.19, 3.19, 3.19, 3.19]}, "next_atom_beyond_those_A": 4.18, "Voronoi_volume_A3": 14.0}, "nearest_atom_to_that_site_now_A": 2.28, "Ni_to_that_A": 4.86, "over_the_lowest_form_eV": {"r²SCAN": 0.33}}, {"form": "D", "Ni": {"neighbours_A": {"Si": [2.09, 2.09, 2.13, 2.16]}, "next_atom_beyond_those_A": 2.54, "Voronoi_volume_A3": 11.8, "from_the_nearest_Ti_site_A": 2.49, "Bader_charge_e": -1.62, "moment_muB": 0.0}, "emptiest_Ti_site_before_it_was_emptied": {"neighbours_A": {"Si": [2.55, 2.55, 2.55, 2.55, 2.74, 2.74, 2.74, 2.74, 2.78, 2.78], "Ti": [3.19, 3.19, 3.19, 3.19]}, "next_atom_beyond_those_A": 4.18, "Voronoi_volume_A3": 14.0}, "nearest_atom_to_that_site_now_A": 2.37, "Ni_to_that_A": 2.95, "over_the_lowest_form_eV": {"r²SCAN": 2.18}}], "main_hops": [{"hop": 1, "between_forms": ["C", "B"], "atoms_that_move_A": [["Ti", 3.25]], "Ti_at_the_top": {"neighbours_A": {"Si": [2.41, 2.42, 2.59, 2.62, 2.66, 2.78, 2.87]}, "next_atom_beyond_those_A": 3.66, "Voronoi_volume_A3": 17.9, "Bader_charge_e": 1.24, "moment_muB": 0.0}, "top_over_its_two_ends_eV": {"r²SCAN": [3.18, 3.25]}, "top_over_the_lowest_form_eV": {"r²SCAN": 3.52}}, {"hop": 2, "between_forms": ["D", "B"], "atoms_that_move_A": [["Ni", 2.94]], "Ni_at_the_top": {"neighbours_A": {"Si": [2.15, 2.34, 2.38, 2.39, 2.49], "Ti": [2.42]}, "next_atom_beyond_those_A": 3.09, "Voronoi_volume_A3": 14.7, "Bader_charge_e": -0.56, "moment_muB": 0.0}, "top_over_its_two_ends_eV": {"r²SCAN": [1.34, 3.26]}, "top_over_the_lowest_form_eV": {"r²SCAN": 3.52}}], "lowest_route_in_any_direction": {"hops_in_a_repeat": 12, "repeat_A": 4.88, "highest_hop": 2, "migration_barrier_eV": {"r²SCAN": 3.52, "PBEsol": 4.01, "RPBE": 3.5}}}], "at_the_boundary": [{"defect": "Ni in place of Ti, with one Ti vacancy", "searched": {"PET-MAD": {"starts": 59, "forms": 80, "paths": 554}, "r²SCAN": {"forms": 28, "paths": 23, "further_tops_looked_at": 17}}, "forms": [{"form": "A", "Ni": {"height_A": 0.01, "neighbours_A": {"Si": [2.47, 2.48, 2.55, 2.56, 2.8, 2.8, 2.84, 2.85, 2.89, 2.9]}, "next_atom_beyond_those_A": 3.24, "Voronoi_volume_A3": 15.5, "from_the_nearest_Ti_site_A": 0.06, "Bader_charge_e": -0.06, "moment_muB": 0.0}, "emptiest_Ti_site_before_it_was_emptied": {"height_A": 0.0, "neighbours_A": {"Si": [2.58, 2.58, 2.59, 2.59, 2.75, 2.75, 2.79, 2.79, 2.84, 2.84], "Ti": [3.22, 3.22, 3.24, 3.24]}, "next_atom_beyond_those_A": 4.2, "Voronoi_volume_A3": 15.1}, "nearest_atom_to_that_site_now_A": 2.51, "Ni_to_that_A": 3.18, "over_the_lowest_form_eV": {"r²SCAN": 0.0}}, {"form": "B", "Ni": {"height_A": 0.01, "neighbours_A": {"Si": [2.46, 2.47, 2.47, 2.47]}, "next_atom_beyond_those_A": 2.81, "Voronoi_volume_A3": 15.2, "from_the_nearest_Ti_site_A": 0.17, "Bader_charge_e": -0.12, "moment_muB": 0.0}, "emptiest_Ti_site_before_it_was_emptied": {"height_A": 0.0, "neighbours_A": {"Si": [2.58, 2.58, 2.59, 2.59, 2.75, 2.75, 2.79, 2.79, 2.84, 2.84], "Ti": [3.22, 3.22, 3.24, 3.24]}, "next_atom_beyond_those_A": 4.2, "Voronoi_volume_A3": 15.1}, "nearest_atom_to_that_site_now_A": 2.46, "Ni_to_that_A": 3.36, "over_the_lowest_form_eV": {"r²SCAN": 0.0}}, {"form": "C", "Ni": {"height_A": 0.0, "neighbours_A": {"Si": [2.43, 2.43, 2.59, 2.59, 2.76, 2.76, 2.82, 2.82]}, "next_atom_beyond_those_A": 3.1, "Voronoi_volume_A3": 15.4, "from_the_nearest_Ti_site_A": 0.21, "Bader_charge_e": -0.11, "moment_muB": 0.0}, "emptiest_Ti_site_before_it_was_emptied": {"height_A": 0.0, "neighbours_A": {"Si": [2.58, 2.58, 2.59, 2.59, 2.75, 2.75, 2.79, 2.79, 2.84, 2.84], "Ti": [3.22, 3.22, 3.24, 3.24]}, "next_atom_beyond_those_A": 4.2, "Voronoi_volume_A3": 15.1}, "nearest_atom_to_that_site_now_A": 2.49, "Ni_to_that_A": 4.97, "over_the_lowest_form_eV": {"r²SCAN": 0.38}}, {"form": "D", "Ni": {"height_A": 0.01, "neighbours_A": {"Si": [2.42, 2.42, 2.61, 2.62, 2.67, 2.67, 2.75, 2.76]}, "next_atom_beyond_those_A": 3.12, "Voronoi_volume_A3": 15.2, "from_the_nearest_Ti_site_A": 0.3, "Bader_charge_e": -0.12, "moment_muB": 0.0}, "emptiest_Ti_site_before_it_was_emptied": {"height_A": 0.0, "neighbours_A": {"Si": [2.58, 2.58, 2.59, 2.59, 2.75, 2.75, 2.79, 2.79, 2.84, 2.84], "Ti": [3.22, 3.22, 3.24, 3.24]}, "next_atom_beyond_those_A": 4.2, "Voronoi_volume_A3": 15.1}, "nearest_atom_to_that_site_now_A": 2.43, "Ni_to_that_A": 4.82, "over_the_lowest_form_eV": {"r²SCAN": 0.42}}, {"form": "E", "Ni": {"height_A": 3.12, "neighbours_A": {"Si": [2.38, 2.49, 2.51, 2.52, 2.53, 2.65, 2.68, 2.79, 3.0], "Ti": [3.03]}, "next_atom_beyond_those_A": 3.17, "Voronoi_volume_A3": 13.7, "from_the_nearest_Ti_site_A": 0.25, "Bader_charge_e": -0.22, "moment_muB": 0.0}, "emptiest_Ti_site_before_it_was_emptied": {"height_A": 0.0, "neighbours_A": {"Si": [2.58, 2.58, 2.59, 2.59, 2.75, 2.75, 2.79, 2.79, 2.84, 2.84], "Ti": [3.22, 3.22, 3.24, 3.24]}, "next_atom_beyond_those_A": 4.2, "Voronoi_volume_A3": 15.1}, "nearest_atom_to_that_site_now_A": 2.44, "Ni_to_that_A": 4.98, "over_the_lowest_form_eV": {"r²SCAN": 0.46}}, {"form": "F", "Ni": {"height_A": 0.01, "neighbours_A": {"Si": [2.49, 2.5, 2.54, 2.55, 2.8, 2.81, 2.82, 2.83, 2.93, 2.93]}, "next_atom_beyond_those_A": 3.12, "Voronoi_volume_A3": 15.2, "from_the_nearest_Ti_site_A": 0.12, "Bader_charge_e": -0.09, "moment_muB": 0.0}, "emptiest_Ti_site_before_it_was_emptied": {"height_A": 3.03, "neighbours_A": {"Si": [2.48, 2.54, 2.54, 2.57, 2.66, 2.72, 2.76, 2.76, 2.77, 2.79], "Ti": [3.18, 3.2, 3.2, 3.24]}, "next_atom_beyond_those_A": 4.16, "Voronoi_volume_A3": 13.9}, "nearest_atom_to_that_site_now_A": 2.28, "Ni_to_that_A": 4.87, "over_the_lowest_form_eV": {"r²SCAN": 0.49}}, {"form": "G", "Ni": {"height_A": 0.02, "neighbours_A": {"Si": [2.47, 2.51, 2.6, 2.62, 2.65, 2.68, 2.76, 2.78, 3.0, 3.02], "Ti": [3.05]}, "next_atom_beyond_those_A": 3.28, "Voronoi_volume_A3": 15.1, "from_the_nearest_Ti_site_A": 0.29, "Bader_charge_e": -0.1, "moment_muB": 0.0}, "emptiest_Ti_site_before_it_was_emptied": {"height_A": 0.0, "neighbours_A": {"Si": [2.58, 2.58, 2.59, 2.59, 2.75, 2.75, 2.79, 2.79, 2.84, 2.84], "Ti": [3.22, 3.22, 3.24, 3.24]}, "next_atom_beyond_those_A": 4.2, "Voronoi_volume_A3": 15.1}, "nearest_atom_to_that_site_now_A": 2.5, "Ni_to_that_A": 4.87, "over_the_lowest_form_eV": {"r²SCAN": 0.53}}, {"form": "H", "Ni": {"height_A": 0.0, "neighbours_A": {"Si": [2.27, 2.27, 2.31, 2.31, 2.37, 2.38], "Ti": [2.63]}, "next_atom_beyond_those_A": 3.34, "Voronoi_volume_A3": 14.5, "from_the_nearest_Ti_site_A": 2.35, "Bader_charge_e": -0.62, "moment_muB": 0.0}, "emptiest_Ti_site_before_it_was_emptied": {"height_A": 0.0, "neighbours_A": {"Si": [2.58, 2.58, 2.59, 2.59, 2.75, 2.75, 2.79, 2.79, 2.84, 2.84], "Ti": [3.22, 3.22, 3.24, 3.24]}, "next_atom_beyond_those_A": 4.2, "Voronoi_volume_A3": 15.1}, "nearest_atom_to_that_site_now_A": 2.47, "Ni_to_that_A": 2.55, "over_the_lowest_form_eV": {"r²SCAN": 0.96}}, {"form": "I", "Ni": {"height_A": 1.53, "neighbours_A": {"Si": [2.19, 2.22, 2.28, 2.37, 2.49], "Ti": [2.69, 2.79]}, "next_atom_beyond_those_A": 3.25, "Voronoi_volume_A3": 14.9, "from_the_nearest_Ti_site_A": 2.39, "Bader_charge_e": -0.68, "moment_muB": 0.0}, "emptiest_Ti_site_before_it_was_emptied": {"height_A": 3.03, "neighbours_A": {"Si": [2.48, 2.54, 2.54, 2.57, 2.66, 2.72, 2.76, 2.76, 2.77, 2.79], "Ti": [3.18, 3.2, 3.2, 3.24]}, "next_atom_beyond_those_A": 4.16, "Voronoi_volume_A3": 13.9}, "nearest_atom_to_that_site_now_A": 2.41, "Ni_to_that_A": 2.69, "host_atoms_well_off_their_sites": 1, "over_the_lowest_form_eV": {"r²SCAN": 2.15}}, {"form": "J", "Ni": {"height_A": 0.38, "neighbours_A": {"Si": [2.41, 2.44, 2.5, 2.59, 2.65, 2.76, 2.86, 2.91], "Ti": [2.94]}, "next_atom_beyond_those_A": 3.05, "Voronoi_volume_A3": 15.3, "from_the_nearest_Ti_site_A": 0.39, "Bader_charge_e": -0.15, "moment_muB": 0.0}, "emptiest_Ti_site_before_it_was_emptied": {"height_A": 0.0, "neighbours_A": {"Si": [2.58, 2.58, 2.59, 2.59, 2.75, 2.75, 2.79, 2.79, 2.84, 2.84], "Ti": [3.22, 3.22, 3.24, 3.24]}, "next_atom_beyond_those_A": 4.2, "Voronoi_volume_A3": 15.1}, "nearest_atom_to_that_site_now_A": 2.18, "Ni_to_that_A": 3.25, "host_atoms_well_off_their_sites": 2, "over_the_lowest_form_eV": {"r²SCAN": 3.1}}], "main_hops": [{"hop": 1, "between_forms": ["G", "H"], "atoms_that_move_A": [["Ni", 2.84]], "Ni_at_the_top": {"height_A": 0.0, "neighbours_A": {"Si": [2.18, 2.18, 2.22, 2.22]}, "next_atom_beyond_those_A": 2.99, "Voronoi_volume_A3": 15.6, "Bader_charge_e": -0.62, "moment_muB": -0.0}, "top_over_its_two_ends_eV": {"r²SCAN": [1.72, 1.29]}, "top_over_the_lowest_form_eV": {"r²SCAN": 2.25}}, {"hop": 2, "between_forms": ["I", "E"], "atoms_that_move_A": [["Ni", 2.92], ["Si", 1.6]], "Ni_at_the_top": {"height_A": 1.71, "neighbours_A": {"Si": [2.26, 2.27, 2.37, 2.49, 2.52, 2.72], "Ti": [2.78]}, "next_atom_beyond_those_A": 2.84, "Voronoi_volume_A3": 14.6, "Bader_charge_e": -0.43, "moment_muB": 0.0}, "top_over_its_two_ends_eV": {"r²SCAN": [0.39, 2.09]}, "top_over_the_lowest_form_eV": {"r²SCAN": 2.55}}, {"hop": 3, "between_forms": ["C", "D"], "atoms_that_move_A": [["Ti", 3.32]], "Ti_at_the_top": {"height_A": 0.01, "neighbours_A": {"Si": [2.45, 2.45, 2.62, 2.62, 2.66, 2.67]}, "next_atom_beyond_those_A": 3.08, "Voronoi_volume_A3": 18.6, "Bader_charge_e": 1.24, "moment_muB": 0.0}, "top_over_its_two_ends_eV": {"r²SCAN": [2.79, 2.76]}, "top_over_the_lowest_form_eV": {"r²SCAN": 3.17}}, {"hop": 4, "between_forms": ["A", "J"], "atoms_that_move_A": [["Ti", 1.92], ["Si", 1.74]], "Ti_at_the_top": {"height_A": 1.94, "neighbours_A": {"Si": [2.48, 2.51, 2.58, 2.64, 2.73, 2.92, 3.1], "Ti": [2.8]}, "next_atom_beyond_those_A": 3.23, "Voronoi_volume_A3": 17.5, "Bader_charge_e": 1.25, "moment_muB": -0.0}, "top_over_its_two_ends_eV": {"r²SCAN": [3.26, 0.16]}, "top_over_the_lowest_form_eV": {"r²SCAN": 3.26}}, {"hop": 5, "between_forms": ["one that isn't listed", "one that isn't listed"], "atoms_that_move_A": [["Ti", 4.52]], "Ti_at_the_top": {"height_A": 0.12, "neighbours_A": {"Si": [2.45, 2.46, 2.5, 2.54, 2.79, 2.93], "Ti": [2.61]}, "next_atom_beyond_those_A": 3.16, "Voronoi_volume_A3": 16.8, "Bader_charge_e": 1.16, "moment_muB": 0.0}, "top_over_the_lowest_form_eV": {"r²SCAN": 3.29}}, {"hop": 6, "between_forms": ["J", "F"], "atoms_that_move_A": [["Ti", 2.21], ["Si", 1.83]], "Ti_at_the_top": {"height_A": 0.86, "neighbours_A": {"Si": [2.46, 2.48, 2.51, 2.58]}, "next_atom_beyond_those_A": 2.84, "Voronoi_volume_A3": 18.3, "Bader_charge_e": 1.28, "moment_muB": 0.0}, "top_over_its_two_ends_eV": {"r²SCAN": [0.19, 2.8]}, "top_over_the_lowest_form_eV": {"r²SCAN": 3.29}}, {"hop": 7, "between_forms": ["one that isn't listed", "one that isn't listed"], "atoms_that_move_A": [["Ti", 2.3], ["Si", 2.16]], "Ti_at_the_top": {"height_A": 0.92, "neighbours_A": {"Si": [2.45, 2.48, 2.51, 2.62, 2.78, 2.97, 2.98]}, "next_atom_beyond_those_A": 3.22, "Voronoi_volume_A3": 18.5, "Bader_charge_e": 1.29, "moment_muB": 0.0}, "top_over_the_lowest_form_eV": {"r²SCAN": 3.29}}], "lowest_route_along_[100]": {"hops_in_a_repeat": 15, "repeat_A": {"[100]": 4.78, "[01-1]": 0.0}, "highest_hop": 7, "migration_barrier_eV": {"r²SCAN": 3.29, "PBEsol": 3.27, "RPBE": 3.06}}, "lowest_route_along_[01-1]": {"hops_in_a_repeat": 8, "repeat_A": {"[100]": 0.0, "[01-1]": 5.92}, "highest_hop": 3, "migration_barrier_eV": {"r²SCAN": 3.17, "PBEsol": 3.22, "RPBE": 2.98}}}], "result": {"in the perfect crystal": {"migration_barrier_eV": {"r²SCAN": 3.52, "PBEsol": 4.01, "RPBE": 3.5}}, "along [100]": {"migration_barrier_eV": {"r²SCAN": 3.29, "PBEsol": 3.27, "RPBE": 3.06}}, "along [01-1]": {"migration_barrier_eV": {"r²SCAN": 3.17, "PBEsol": 3.22, "RPBE": 2.98}}, "segregation_energy_eV_negative_if_bound": {"r²SCAN": -0.43, "PBEsol": -0.25, "RPBE": -0.34}, "easiest_top_over_the_lowest_state_in_the_perfect_crystal_eV": {"r²SCAN": 2.75, "PBEsol": 2.96, "RPBE": 2.65}, "easiest_direction_less_the_perfect_crystal_eV": {"r²SCAN": -0.35, "PBEsol": -0.79, "RPBE": -0.51}, "agreement": "The methods agree on the sign. In r²SCAN, PBEsol and RPBE the migration barrier is lower along the boundary. They span 0.44 eV, or 56% of the largest.", "with_the_segregation_energy_counted": {"about": "That difference plus the segregation energy is the change in the activation energy of the flux that this defect carries, while it's dilute and in equilibrium with the perfect crystal. A strongly bound one soon fills its sites, and then gains less. Another defect may carry more.", "easiest_direction_less_the_perfect_crystal_eV": {"r²SCAN": -0.77, "PBEsol": -1.05, "RPBE": -0.85}, "agreement": "The methods agree on the sign. In r²SCAN, PBEsol and RPBE that flux has a lower activation energy along the boundary. They span 0.28 eV, or 27% of the largest."}, "log10_rates": {"about": "The common logarithm of (kT/h) exp(−E/kT), per second, with that migration barrier as E. The prefactor is assumed, and entropies and correlation are left out, so it may be off by a few powers of ten. It's for a defect that is already there.", "at_100_C": {"easiest direction": {"r²SCAN": -29.9, "PBEsol": -30.6, "RPBE": -27.4, "spread": 3.2}, "perfect crystal": {"r²SCAN": -34.7, "PBEsol": -41.3, "RPBE": -34.4, "spread": 6.9}}, "at_400_C": {"easiest direction": {"r²SCAN": -10.6, "PBEsol": -11.0, "RPBE": -9.2, "spread": 1.8}, "perfect crystal": {"r²SCAN": -13.2, "PBEsol": -16.9, "RPBE": -13.1, "spread": 3.8}}}}, "structures": {"of": "Ni in place of Ti, with one Ti vacancy, at the boundary, relaxed in r²SCAN", "cell_A": [[9.5577, 5.9227, 0.0], [-9.5577, 5.9227, 0.0], [0.0, 0.0, 23.9105]], "boundary_at_z_A": 11.96, "symbols": "Si Si Si Si Si Si Si Si Si Si Si Si Si Si Si Si Si Si Si Si Si Si Si Si Si Si Si Si Si Si Si Si Ti Ti Ti Ti Ti Ti Ti Ti Si Si Si Si Si Si Si Si Si Si Si Si Si Si Si Si Si Si Si Si Si Si Si Si Si Si Si Si Si Si Si Si Si Si Si Si Si Si Si Si Si Si Si Si Si Si Si Si Si Si Si Si Si Si Si Si Si Si Si Si Si Si Si Si Si Si Si Si Si Si Si Si Si Si Si Si Si Si Si Si Si Si Si Si Si Si Si Si Si Si Si Si Si Si Si Si Ti Ti Ti Ti Ti Ti Ti Ti Ti Ti Ti Ti Ti Ti Ti Ti Ti Ti Ti Ti Ti Ti Ti Ti Ti Ti Ti Ti Ti Ti Ti Ti Ti Ti Ti Ti Ti Ti Ti Ti Ti Ti Ti Ti Ti Ti Ti Ti Ti Ti Ti Ti Ti Ti Ni", "lowest_form_A": [[-1.78, 11.53, 1.15], [-3.0, 8.57, 1.15], [-0.6, 9.53, 1.99], [-4.18, 6.57, 1.99], [-0.6, 9.53, 21.92], [-4.18, 6.57, 21.92], [-3.0, 8.57, 22.76], [-1.78, 11.53, 22.76], [3.0, 5.61, 1.15], [1.78, 2.65, 1.15], [4.18, 3.61, 1.99], [0.6, 0.65, 1.99], [4.18, 3.61, 21.92], [0.6, 0.65, 21.92], [1.78, 2.65, 22.76], [3.0, 5.61, 22.76], [3.0, 11.53, 1.15], [1.78, 8.57, 1.15], [4.18, 9.53, 1.99], [0.6, 6.57, 1.99], [4.18, 9.53, 21.92], [0.6, 6.57, 21.92], [1.78, 8.57, 22.76], [3.0, 11.53, 22.76], [7.78, 11.53, 1.15], [6.56, 8.57, 1.15], [8.95, 9.53, 1.99], [5.38, 6.57, 1.99], [8.95, 9.53, 21.92], [5.38, 6.57, 21.92], [6.56, 8.57, 22.76], [7.78, 11.53, 22.76], [-4.14, 10.6, 0.0], [-0.64, 7.63, 0.0], [0.64, 4.67, 0.0], [4.14, 1.71, 0.0], [0.64, 10.6, 0.0], [4.14, 7.63, 0.0], [5.42, 10.6, 0.0], [8.92, 7.63, 0.0], [-4.19, 8.43, 3.98], [-0.59, 11.39, 3.98], [-1.79, 9.44, 5.03], [-2.99, 6.48, 5.02], [-1.79, 11.29, 6.94], [-2.99, 8.32, 6.93], [-4.19, 6.37, 7.98], [-0.6, 9.35, 7.99], [-4.16, 8.23, 9.98], [-0.53, 11.16, 9.97], [-1.72, 9.15, 10.8], [-3.0, 6.22, 10.79], [-3.0, 6.22, 13.12], [-1.72, 9.15, 13.11], [-4.16, 8.23, 13.93], [-0.53, 11.17, 13.94], [-0.6, 9.35, 15.92], [-4.19, 6.37, 15.94], [-3.0, 8.32, 16.98], [-1.79, 11.29, 16.98], [-2.99, 6.48, 18.89], [-1.79, 9.44, 18.88], [-0.59, 11.39, 19.93], [-4.19, 8.43, 19.93], [0.59, 2.51, 3.98], [4.19, 5.47, 3.98], [2.99, 3.52, 5.03], [1.79, 0.56, 5.02], [2.99, 5.36, 6.94], [1.79, 2.4, 6.94], [0.59, 0.46, 7.98], [4.19, 3.41, 7.99], [0.62, 2.29, 9.95], [4.17, 5.26, 9.97], [2.98, 3.25, 10.8], [1.68, 0.26, 10.8], [1.68, 0.26, 13.11], [2.98, 3.25, 13.11], [0.61, 2.29, 13.96], [4.17, 5.26, 13.94], [4.19, 3.41, 15.92], [0.58, 0.46, 15.94], [1.79, 2.4, 16.98], [2.99, 5.36, 16.98], [1.79, 0.56, 18.89], [2.99, 3.52, 18.88], [4.19, 5.47, 19.93], [0.59, 2.51, 19.93], [0.59, 8.43, 3.98], [4.19, 11.39, 3.98], [2.99, 9.44, 5.02], [1.79, 6.48, 5.03], [2.99, 11.29, 6.93], [1.78, 8.31, 6.93], [0.58, 6.39, 8.01], [4.18, 9.33, 7.99], [0.55, 8.19, 9.92], [4.17, 11.21, 9.96], [3.02, 9.22, 10.8], [1.78, 6.18, 10.81], [1.78, 6.18, 13.1], [3.02, 9.22, 13.12], [0.55, 8.18, 13.99], [4.17, 11.21, 13.95], [4.18, 9.33, 15.92], [0.58, 6.39, 15.9], [1.78, 8.31, 16.98], [2.99, 11.29, 16.98], [1.79, 6.48, 18.89], [2.99, 9.44, 18.89], [4.19, 11.39, 19.93], [0.59, 8.43, 19.93], [5.36, 8.43, 3.98], [8.97, 11.39, 3.98], [7.77, 9.44, 5.02], [6.56, 6.48, 5.02], [7.77, 11.28, 6.93], [6.56, 8.32, 6.94], [5.36, 6.38, 7.99], [8.97, 9.34, 7.98], [5.37, 8.24, 9.97], [8.96, 11.15, 9.93], [7.77, 9.18, 10.8], [6.57, 6.23, 10.81], [6.57, 6.23, 13.1], [7.77, 9.18, 13.11], [5.37, 8.24, 13.94], [8.95, 11.15, 13.98], [8.97, 9.34, 15.93], [5.36, 6.38, 15.92], [6.56, 8.32, 16.97], [7.77, 11.28, 16.98], [6.56, 6.48, 18.89], [7.77, 9.44, 18.89], [8.97, 11.39, 19.93], [5.36, 8.43, 19.93], [-1.78, 7.5, 3.03], [-3.0, 10.46, 3.03], [-0.6, 7.4, 5.98], [-4.18, 10.37, 5.99], [-2.98, 10.27, 8.95], [-1.78, 7.29, 8.91], [-4.12, 10.11, 11.96], [-2.98, 10.27, 14.96], [-1.78, 7.29, 15.0], [-4.18, 10.37, 17.92], [-0.6, 7.4, 17.93], [-1.78, 7.5, 20.88], [-3.0, 10.46, 20.88], [3.0, 1.58, 3.03], [1.78, 4.54, 3.03], [4.18, 1.48, 5.99], [0.6, 4.44, 5.98], [1.78, 4.34, 8.92], [2.99, 1.38, 8.94], [4.15, 1.23, 11.96], [0.62, 4.15, 11.96], [1.78, 4.34, 14.99], [2.99, 1.38, 14.97], [0.6, 4.44, 17.93], [4.18, 1.48, 17.92], [3.0, 1.58, 20.88], [1.78, 4.53, 20.88], [3.0, 7.5, 3.03], [1.78, 10.46, 3.03], [4.18, 7.4, 5.98], [0.6, 10.36, 5.99], [1.77, 10.25, 8.9], [2.96, 7.31, 8.96], [4.11, 7.18, 11.96], [1.78, 10.25, 15.01], [2.96, 7.31, 14.95], [0.6, 10.37, 17.92], [4.18, 7.4, 17.93], [3.0, 7.5, 20.88], [1.78, 10.46, 20.88], [7.78, 7.5, 3.03], [6.56, 10.46, 3.03], [8.96, 7.41, 5.98], [5.37, 10.36, 5.99], [6.56, 10.26, 8.93], [7.78, 7.3, 8.93], [8.94, 7.19, 11.96], [5.42, 10.16, 11.96], [6.56, 10.26, 14.98], [7.78, 7.3, 14.98], [5.37, 10.36, 17.92], [8.96, 7.4, 17.94], [7.78, 7.5, 20.88], [6.56, 10.46, 20.88], [-0.66, 7.23, 11.96]], "top_of_the_easiest_route_A": [[-1.78, 11.53, 1.15], [-3.0, 8.57, 1.15], [-0.6, 9.53, 1.99], [-4.18, 6.57, 1.99], [-0.6, 9.53, 21.92], [-4.18, 6.57, 21.92], [-3.0, 8.57, 22.76], [-1.78, 11.53, 22.76], [3.0, 5.61, 1.15], [1.78, 2.65, 1.15], [4.18, 3.61, 1.99], [0.6, 0.65, 1.99], [4.18, 3.61, 21.92], [0.6, 0.65, 21.92], [1.78, 2.65, 22.76], [3.0, 5.61, 22.76], [3.0, 11.53, 1.15], [1.78, 8.57, 1.15], [4.18, 9.53, 1.99], [0.6, 6.57, 1.99], [4.18, 9.53, 21.92], [0.6, 6.57, 21.92], [1.78, 8.57, 22.76], [3.0, 11.53, 22.76], [7.78, 11.53, 1.15], [6.56, 8.57, 1.15], [8.95, 9.53, 1.99], [5.38, 6.57, 1.99], [8.95, 9.53, 21.92], [5.38, 6.57, 21.92], [6.56, 8.57, 22.76], [7.78, 11.53, 22.76], [-4.14, 10.6, 0.0], [-0.64, 7.63, 0.0], [0.64, 4.67, 0.0], [4.14, 1.71, 0.0], [0.64, 10.6, 0.0], [4.14, 7.63, 0.0], [5.42, 10.6, 0.0], [8.92, 7.63, 0.0], [-4.19, 8.43, 3.97], [-0.58, 11.39, 3.98], [-1.77, 9.44, 5.01], [-2.99, 6.48, 5.02], [-1.78, 11.28, 6.92], [-2.96, 8.36, 6.93], [-4.12, 6.44, 7.93], [-0.58, 9.35, 8.0], [-4.24, 8.26, 9.95], [-0.58, 11.19, 9.94], [-1.7, 9.22, 10.81], [-3.27, 6.19, 10.77], [-3.27, 6.19, 13.15], [-1.7, 9.22, 13.1], [-4.23, 8.27, 13.97], [-0.58, 11.19, 13.97], [-0.58, 9.35, 15.92], [-4.12, 6.44, 15.99], [-2.96, 8.36, 16.98], [-1.78, 11.28, 16.99], [-2.99, 6.48, 18.89], [-1.77, 9.44, 18.9], [-0.58, 11.4, 19.93], [-4.19, 8.43, 19.94], [0.59, 2.51, 3.98], [4.19, 5.46, 3.97], [2.99, 3.52, 5.01], [1.78, 0.56, 5.01], [2.98, 5.35, 6.92], [1.78, 2.4, 6.9], [0.6, 0.45, 7.97], [4.2, 3.42, 7.95], [0.6, 2.32, 9.94], [4.18, 5.23, 9.94], [3.11, 3.19, 10.8], [1.77, 0.34, 10.78], [1.76, 0.34, 13.13], [3.11, 3.19, 13.11], [0.6, 2.32, 13.97], [4.18, 5.23, 13.97], [4.2, 3.42, 15.96], [0.6, 0.45, 15.94], [1.78, 2.4, 17.0], [2.98, 5.35, 16.99], [1.78, 0.56, 18.9], [2.99, 3.52, 18.9], [4.19, 5.46, 19.94], [0.59, 2.51, 19.93], [0.58, 8.42, 3.98], [4.19, 11.38, 3.97], [2.99, 9.43, 5.02], [1.78, 6.47, 5.02], [2.99, 11.27, 6.9], [1.77, 8.3, 6.93], [0.57, 6.36, 8.01], [4.18, 9.25, 7.93], [0.54, 8.16, 9.98], [4.21, 11.1, 9.53], [2.88, 8.95, 10.8], [1.83, 6.14, 10.81], [1.83, 6.14, 13.1], [2.87, 8.94, 13.1], [0.54, 8.16, 13.94], [4.22, 11.1, 14.4], [4.18, 9.25, 15.98], [0.57, 6.37, 15.9], [1.77, 8.3, 16.98], [2.99, 11.27, 17.02], [1.78, 6.47, 18.89], [2.99, 9.43, 18.9], [4.19, 11.39, 19.94], [0.58, 8.43, 19.93], [5.37, 8.43, 3.98], [8.97, 11.39, 3.98], [7.77, 9.44, 5.01], [6.57, 6.47, 5.01], [7.76, 11.28, 6.93], [6.57, 8.31, 6.92], [5.37, 6.37, 7.98], [8.96, 9.34, 7.98], [5.36, 8.17, 9.91], [8.94, 11.2, 10.03], [7.84, 9.16, 10.79], [6.58, 6.21, 10.8], [6.58, 6.22, 13.11], [7.84, 9.17, 13.12], [5.36, 8.18, 13.99], [8.94, 11.2, 13.88], [8.96, 9.34, 15.93], [5.37, 6.38, 15.94], [6.57, 8.32, 16.99], [7.76, 11.28, 16.99], [6.57, 6.48, 18.9], [7.77, 9.44, 18.9], [8.97, 11.39, 19.93], [5.37, 8.43, 19.94], [-1.78, 7.5, 3.03], [-3.0, 10.46, 3.02], [-0.6, 7.4, 5.99], [-4.18, 10.37, 5.96], [-2.97, 10.26, 8.93], [-1.81, 7.29, 8.97], [-4.12, 10.12, 11.96], [-2.97, 10.27, 14.98], [-1.8, 7.29, 14.94], [-4.18, 10.37, 17.94], [-0.6, 7.4, 17.92], [-1.78, 7.5, 20.88], [-3.0, 10.46, 20.89], [3.0, 1.58, 3.02], [1.78, 4.54, 3.02], [4.18, 1.48, 5.97], [0.59, 4.44, 5.98], [1.8, 4.32, 8.93], [3.0, 1.38, 8.86], [0.67, 4.11, 11.96], [1.8, 4.32, 14.98], [3.01, 1.38, 15.04], [0.59, 4.44, 17.93], [4.18, 1.49, 17.95], [3.0, 1.58, 20.88], [1.78, 4.54, 20.89], [3.0, 7.5, 3.03], [1.78, 10.45, 3.02], [4.18, 7.38, 5.96], [0.61, 10.36, 5.97], [1.8, 10.25, 8.96], [2.97, 7.25, 8.91], [4.15, 7.08, 11.95], [0.7, 10.14, 11.96], [1.8, 10.25, 14.95], [2.97, 7.25, 15.0], [0.61, 10.36, 17.94], [4.18, 7.38, 17.95], [3.0, 7.5, 20.88], [1.78, 10.46, 20.89], [7.78, 7.5, 3.02], [6.56, 10.46, 3.03], [8.96, 7.4, 5.98], [5.38, 10.35, 5.97], [6.55, 10.24, 8.91], [7.78, 7.3, 8.92], [8.96, 7.16, 11.96], [4.27, 10.84, 11.96], [6.55, 10.24, 15.0], [7.78, 7.3, 14.99], [5.38, 10.36, 17.94], [8.96, 7.4, 17.93], [7.78, 7.5, 20.88], [6.56, 10.46, 20.88], [-0.26, 6.95, 11.95]]}, "notes_on_the_results": {"doubts": ["For Ni in place of Ti, with one Ti vacancy, at the boundary: its route along [100] passes a form with an atom on another element's site, and such routes weren't sought systematically."]}, "run_times": ["search for forms and paths on the learned potential PET-MAD, 4 runs (95 to 191 atoms): 37 to 7,711 s each on 16 vCPUs (AMD EPYC, AMD EPYC 9755, Intel Xeon 6975P-C).", "r²SCAN relaxations of forms, paths and saddles in the DFT code, 30 runs (95 to 191 atoms): 11 to 327 s each on one H100.", "force constants on the learned potential PET-MAD, from which DFT's optimiser starts, 23 runs (95 to 191 atoms): 39 to 311 s each on 8 vCPUs (AMD EPYC, AMD EPYC 9755, Intel Xeon).", "search for forms and paths on the learned potential PET-MAD, 22 runs (95 to 191 atoms): 2 to 3,368 s each on 8 vCPUs (AMD EPYC, AMD EPYC 9755, Intel Xeon).", "r²SCAN single point, with a search for lower electronic states, in the DFT code, 27 runs (95 to 384 atoms): 20 to 73 s each on one H100.", "PBEsol stresses of the perfect crystal, for its lattice, in the DFT code (6 atoms): 76 s on 16 vCPUs (AMD EPYC).", "PBEsol single point, with a search for lower electronic states, in the DFT code, 9 runs (95 to 192 atoms): 15 to 31 s each on one H100.", "RPBE stresses of the perfect crystal, for its lattice, in the DFT code (6 atoms): 59 s on 16 vCPUs (AMD EPYC).", "RPBE single point, with a search for lower electronic states, in the DFT code, 9 runs (95 to 192 atoms): 14 to 28 s each on one H100.", "r²SCAN relaxations of forms, paths and saddles in the DFT code, 10 runs (95 atoms): 270 to 3,400 s each on 8 vCPUs (AMD EPYC 9755).", "r²SCAN single point, with a search for lower electronic states, in the DFT code (96 atoms): 307 s on 8 vCPUs (AMD EPYC).", "PBEsol single point, with a search for lower electronic states, in the DFT code (96 atoms): 206 s on 8 vCPUs (AMD EPYC).", "RPBE single point, with a search for lower electronic states, in the DFT code (96 atoms): 165 s on 8 vCPUs (AMD EPYC).", "r²SCAN relaxation (95 atoms): 382 s on 8 vCPUs (AMD EPYC 9755).", "r²SCAN relaxation (383 atoms): 24 s on one H100."]}